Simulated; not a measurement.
{"formula": "AgTi4Se8", "space_group": "R-3m", "property": "magnetic ground state among collinear orders", "method": {"name": "r²SCAN", "program": "dft", "known_error": "On metals with no moment on V to Ni or in an f shell in our tests, it told rightly whether a magnet has a net moment or is an antiferromagnet in 4 of 7, gave moments to 7 of 18 that have no magnetic order, and made weak magnets' moments several times too large. Its competing phases and elements may have used any of our builds. Put on one zero, their energies agreed within 0.13 meV per atom in nine of ten, but about one magnetic run in fifty ended in another state."}, "notes": ["The moments are spins alone, and a site's is that within a sphere whose radius is about 0.4 of its atom's shortest bond.", "A label such as Ti1 counts that element's sites, in the structure's order.", "The polarisation is averaged over about 0.1 eV."], "caution": "Some of these results are doubtful; see the notes after them.", "values": {"magnetic_order": "ferromagnetic", "kind_of_order_is_decided_in_this_method": false, "net_moment_μB_per_formula_unit": 0.82, "magnetisation_T": 0.031, "site_moments_μB": {"Ti1": 0.27, "Ti2": 0.17}, "spin_polarisation_at_fermi_level_percent": 41, "list_of_orders": [{"order": "parallel spins", "energy_meV_per_magnetic_atom": 0}, {"order": "spins opposed in all of the Ti1–Ti2 pairs at 7.18 Å", "energy_meV_per_magnetic_atom": 0.1}, {"order": "no moments", "energy_meV_per_magnetic_atom": 1.7}]}, "structure": {"cell": {"a": 7.163, "c": 20.634}, "sites": [["Ag", "3a", 0, 0, 0], ["Ti", "3b", 0, 0, 0.5], ["Ti", "9d", 0.5, 0, 0.5], ["Se", "6c", 0, 0, 0.2402], ["Se", "18h", 0.1661, 0.8339, 0.5738]], "relaxed_in": "r²SCAN", "starting_structure": "a calculated one from the Alexandria database"}, "ground_state": {"method": "r²SCAN", "program": "dft", "energy_above_hull_meV_per_atom": 36}, "notes_on_the_results": {"notes": ["By their coarse meshes of k-points, the list's energies can be several meV off.", "The magnetic order is undecided, since the lowest states are too close to rank with confidence. One of them has opposed spins and no net moment, and the values are for another. DFT often gives a metal weak moments that the real one lacks, so this one's may not be real.", "This is the lowest state found from seven collinear starts. The list's distances and energies, per Ti, are from rougher runs with fewer k-points, on the structure relaxed from parallel spins. With the full k-points, and relaxed only where that promised a gain, the best other state lies 0.2 meV per Ti higher."]}}